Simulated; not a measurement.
{"formula": "Ni2Ta9Se6", "space_group": "P-62m", "property": "relaxed structure and formation energy", "method": {"name": "r²SCAN", "program": "dft", "known_error": "On compounds other than oxides and halides in our tests, it missed measured formation enthalpies by 0.06 eV per atom and volumes by 1.6% on average. Its competing phases and elements may have used any of our builds. Put on one zero, their energies agreed within 0.13 meV per atom in nine of ten, but about one magnetic run in fifty ended in another state."}, "notes": ["A learned potential took the relaxation's first steps, and DFT finished it. No distortion of lower symmetry was looked for, except any that an order of spins or orbitals brings, so the crystal may be unstable against one.", "The values with spin–orbit coupling rest on a further run, with no atom moved. All the others leave it out.", "The hull is built from a list of measured and predicted phases of these elements, in the same method. Most of those were relaxed by a learned potential and then loosely by DFT, which in a few left the potential's cell as it was.", "In our tests the cohesive energies of 22 transition metals missed by 0.4 eV per atom on average, and a compound carries its elements' errors in proportion.", "The states at the Fermi level are averaged over about 0.1 eV.", "A label such as Ta1 counts that element's sites, in the structure's order.", "The formation energy is relative to ferromagnetic fcc Ni, bcc Ta and trigonal Se.", "Our list of phases has no other structure of this formula, so none was compared."], "values": {"formation_energy_eV_per_atom": -0.594, "energy_above_hull_meV_per_atom": 27, "cohesive_energy_eV_per_atom": 6.25, "band_gap_eV": 0.0, "states_at_fermi_level_per_eV_per_atom": 0.38, "unenhanced_sommerfeld_coefficient_mJ_per_K2_per_mol_of_atoms": 0.9, "density_g_per_cm3": 11.43, "volume_Å3_per_atom": 18.96, "magnetic_order": "none", "formation_energy_with_spin_orbit_eV_per_atom": -0.595, "band_gap_with_spin_orbit_eV": 0.0, "states_at_fermi_level_with_spin_orbit_per_eV_per_atom": 0.4, "dimensions_of_bonding": 3, "is_polar": false, "nearest_neighbours_Å": {"Ni–Ta": 2.49, "Ta–Se": 2.52}, "neighbours": {"Ni": "9 Ta (6 at 2.49 and 3 at 3.03 Å)", "Ta1": "3 Se (2 at 2.63 and 1 at 2.66 Å), 2 Ni at 3.03 Å and 10 Ta (4 at 3.10, 4 at 3.21 and 2 at 3.46 Å)", "Ta2": "2 Ni at 2.49 Å, 3 Se (1 at 2.52 and 2 at 2.66 Å) and 9 Ta at 3.09 to 3.65 Å", "Se1": "5 Ta at 2.66 Å", "Se2": "4 Ta (2 at 2.52 and 2 at 2.63 Å)"}, "shortest_distances_of_other_pairs_Å": {"Ni–Ni": 3.46}, "lowest_mixture_of_other_formulas": [{"formula": "NiTa8Se8", "space_group": "Pnma", "share_of_atoms": 0.667, "formation_energy_eV_per_atom": -0.75, "structure_is_from": "the Materials Project"}, {"formula": "Ta2Ni", "space_group": "I4/mcm", "share_of_atoms": 0.235, "formation_energy_eV_per_atom": -0.253, "structure_is_from": "the Materials Project"}, {"formula": "Ta3Se2", "space_group": "Aem2", "share_of_atoms": 0.098, "formation_energy_eV_per_atom": -0.63, "structure_is_by_analogy": true}], "energy_above_that_mixture_meV_per_atom": 27}, "structure": {"cell": {"a": 10.368, "c": 3.463}, "sites": [["Ni", "2c", "1/3", "2/3", 0], ["Ta", "3f", 0.4555, 0, 0], ["Ta", "6k", 0.2034, 0.7319, 0.5], ["Se", "3f", 0.7124, 0, 0], ["Se", "3g", 0.264, 0, 0.5]], "relaxed_in": "r²SCAN", "before_relaxation": {"source": "a guess, made by putting other elements into another crystal's structure, and relaxing or resizing it with learned potentials", "space_group": "P-62m", "cell": {"a": 10.37, "c": 3.491}, "sites": [["Ni", "2c", "1/3", "2/3", 0], ["Ta", "3f", 0.4532, 0, 0], ["Ta", "6k", 0.2044, 0.7315, 0.5], ["Se", "3f", 0.7081, 0, 0], ["Se", "3g", 0.2622, 0, 0.5]]}}, "notes_on_the_results": {"notes": ["Through its 3 Se, Ta1 shares corners with 10 Ta (Ta–Se–Ta 71 to 82°). Through its 3 Se, Ta2 shares an edge with 1 Ta, and corners with 9 Ta (Ta–Se–Ta 71 to 145°). That count leaves out Ni.", "The relaxed crystal is itself among the listed phases, one built by analogy with a form of Ni₂Ta₉S₆.", "No lower state came from starting with parallel or opposed spins. The first, coarse run had moments, which died in the relaxation."]}, "run_times": {"relaxation_and_ground_state": ["The learned potential PET-OMat, first guess at the structure, which DFT may not use (17 atoms): 9 s on 4 vCPUs (AMD EPYC).", "r²SCAN single point, 6 runs (17 atoms): from 40 s (160 k-points, light settings) to 91 s (350 k-points) on 4 vCPUs (Intel Xeon), summing to 6.6 min.", "r²SCAN single point, 4 runs (spin-polarised, light settings): from 31 s (17 atoms, 160 k-points) to 3.0 min (34 atoms, 80 k-points) on 16 vCPUs (Intel Xeon), summing to 6.2 min.", "r²SCAN relaxation, 3 runs (17 atoms): from 22 s (350 k-points, 4 steps) to 82 s (176 k-points, spin-polarised, 8 steps) on 16 vCPUs, summing to 2.9 min.", "r²SCAN single point with band energies (17 atoms, 176 k-points, bands at 104 k-points): 40 s on 16 vCPUs (Intel Xeon).", "r²SCAN single point with density of states (17 atoms, 81 k-points, 648-point k-mesh for the density of states): 28 s on 16 vCPUs (Intel Xeon).", "r²SCAN+SOC single point with density of states (17 atoms, 81 k-points, 648-point k-mesh for the density of states): 1.8 min on 16 vCPUs (Intel Xeon).", "Together these used 3.6 vCPU-hours."]}}